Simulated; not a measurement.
{"formula": "Zn2Pt3O8", "space_group": "C2/m", "property": "electronic permittivity and Born charges", "method": {"name": "HSE06 perturbation theory, with the ions held, on the structure from r²SCAN", "program": "dft", "known_error": "In our tests of HSE06 on 19 crystals without moments, the electronic permittivity was typically 2% from the measured one, and at worst 35% too low."}, "notes": ["The indices and the reflectance, at normal incidence, hold well below the gap and above the vibrations, and the polarisability is by Clausius and Mossotti's relation. A single permittivity is a mean over directions, and the single index and the reflectance follow from the mean electronic permittivity. The principal indices are listed lowest first, and the birefringence is their spread.", "Tensors have x along a and y in the plane of a and b, and a Born tensor is that of the atom at its site's listed position, with a row for each direction of the field. An element's sites are numbered in the structure's order.", "The structure's stability wasn't tested in HSE06.", "The values leave out spin–orbit coupling.", "The remaining notes are on the crystal's structure and ground state.", "The gap of an oxide of Zn, Cd, In or tetravalent Sn in r²SCAN is often half the real one."], "values": {"electronic_permittivity": 5.55, "refractive_index": 2.35, "principal_refractive_indices": [2.038, 2.463, 2.534], "birefringence": 0.496, "reflectance_below_the_gap": 0.163, "electronic_polarisability_Å3_per_formula_unit": 21.6, "electronic_permittivity_tensor": [[4.2, 0, -0.32], [0, 6.06, 0], [-0.32, 0, 6.37]], "born_charges_e": [{"site": "Zn", "mean": 2.54, "tensor": [[2.93, 0, 0.2], [0, 2.34, 0], [0.22, 0, 2.36]]}, {"site": "Pt1", "mean": 2.98, "tensor": [[1.97, 0, -1.39], [0, 2.59, 0], [-1.4, 0, 4.38]]}, {"site": "Pt2", "mean": 3.24, "tensor": [[1.35, 0, 0.08], [0, 4.46, 0], [-0.07, 0, 3.92]]}, {"site": "O1", "mean": -1.78, "tensor": [[-0.76, 0, 0.42], [0, -2.34, 0], [0.29, 0, -2.26]]}, {"site": "O2", "mean": -1.73, "tensor": [[-1.34, 0, 0.63], [0, -2.49, 0], [0.83, 0, -1.37]]}, {"site": "O3", "mean": -1.88, "tensor": [[-1.58, -0.43, -0.32], [-0.59, -1.64, 0.14], [-0.28, 0.41, -2.42]]}]}, "structure": {"cell": {"a": 9.559, "b": 6.022, "c": 5.319, "beta": 100.87}, "sites": [["Zn", "4i", 0.3056, 0, 0.9224], ["Pt", "2a", 0, 0, 0], ["Pt", "4h", 0, 0.2509, 0.5], ["O", "4i", 0.1049, 0, 0.3643], ["O", "4i", 0.3935, 0, 0.6225], ["O", "8j", 0.1224, 0.2273, 0.8569]], "relaxed_in": "r²SCAN", "starting_structure": "a calculated one from the Alexandria database"}, "ground_state": {"method": "r²SCAN", "program": "dft", "energy_above_hull_meV_per_atom": 40, "magnetic_order": "none"}, "run_times": {"this_property": ["HSE06 single point (13 atoms, 30 k-points): 10 s on 16 vCPUs (Intel Xeon).", "HSE06 DFPT permittivity and Born charges with their ground state (13 atoms, 30 k-points, further k-points of its own for the field's response): 63 s on 16 vCPUs (Intel Xeon).", "Together these used 19 vCPU-minutes."]}}